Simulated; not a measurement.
{"formula": "CrUI6", "space_group": "C2/m", "property": "magnetic ground state among collinear orders", "method": {"name": "r²SCAN+U+rVV10 (U = 1 eV on Cr)", "program": "dft", "known_error": "On oxides and halides with a U in our tests, it told rightly whether a magnet has a net moment or is an antiferromagnet in 158 of 184, missed measured ordered moments by 0.3 μB on average, and gave an order to 10 of 11 that really have none."}, "notes": ["The moments are spins alone, and a site's is that within a sphere whose radius is about 0.4 of its atom's shortest bond.", "A label such as I1 counts that element's sites, in the structure's order.", "The values with spin–orbit coupling rest on a further run, with no atom moved and the spins started along c. All the others leave it out. A small change in an actinide's spin doesn't show that the coupling matters little.", "A partly filled 5f shell has several states in r²SCAN, and a calculation can end in one that is up to 0.1 eV per atom above the lowest, with another gap and another ranking of the magnetic orders.", "The moments on uranium are the spins alone, without the orbital moment, which opposes the spin and is usually as large or larger. The real moments on uranium, and their order, may be quite different, or they may vanish.", "r²SCAN puts the filled 5f levels of uranium too high and the empty ones too low, so the real gap may be much wider than r²SCAN's, as it was by 1.5 to 2 eV in our tests of three dioxides.", "The ground state's two gaps alone don't show whether spin–orbit coupling has inverted the bands."], "caution": "Some of these results are doubtful; see the notes after them.", "values": {"magnetic_order": "ferromagnetic", "kind_of_order_is_decided_in_this_method": true, "net_moment_μB_per_formula_unit": 6.0, "magnetisation_T": 0.22, "site_moments_μB": {"Cr": 3.67, "U": 2.22, "I1": -0.05, "I2": -0.06}, "with_spin_orbit": {"sizes_of_spin_moments_μB": {"Cr": 3.71, "U": 2.06}, "net_spin_moment_μB_per_formula_unit": 5.93}, "without_it_on_the_same_k_points": {"sizes_of_spin_moments_μB": {"Cr": 3.67, "U": 2.21}, "net_spin_moment_μB_per_formula_unit": 6.0}, "list_of_orders": [{"order": "parallel spins", "energy_meV_per_magnetic_atom": 0}, {"order": "spins opposed in none of the Cr–U pairs at 3.58 Å, all of the Cr–Cr pairs at 7.20 Å and half at 7.26 Å", "energy_meV_per_magnetic_atom": 0.6}, {"order": "spins opposed in none of the Cr–U pairs at 3.58 Å, none of the Cr–Cr pairs at 7.20 Å and all at 7.26 Å", "energy_meV_per_magnetic_atom": 0.7}, {"order": "spins opposed in all of the Cr–U pairs at 3.58 Å, none of the Cr–Cr pairs at 7.20 Å and all at 7.26 Å", "energy_meV_per_magnetic_atom": 42}, {"order": "Cr opposed to U (spins opposed in all of the Cr–U pairs at 3.58 Å, none of the Cr–Cr pairs at 7.20 Å and none at 7.26 Å)", "energy_meV_per_magnetic_atom": 43}]}, "structure": {"cell": {"a": 7.2, "b": 12.604, "c": 7.159, "beta": 88.48}, "sites": [["Cr", "2a", 0, 0, 0], ["U", "2c", 0, 0, 0.5], ["I", "4i", 0.3185, 0, 0.7747], ["I", "8j", 0.1633, 0.1622, 0.2374]], "relaxed_in": "r²SCAN+U+rVV10 (U = 1 eV on Cr)", "starting_structure": "a guess, made by putting other elements into a known structure and scaling its cell"}, "ground_state": {"method": "r²SCAN+U+rVV10", "program": "dft", "energy_above_hull_meV_per_atom": 43}, "notes_on_the_results": {"notes": ["By their coarse meshes of k-points, the list's energies can be several meV off.", "This is the lowest state found from 14 collinear starts. The list's distances and energies, per Cr or U atom, are from rougher runs with fewer k-points, on the structure relaxed from parallel spins. With the full k-points, and relaxed only where that promised a gain, the best other state lies 1.1 meV per Cr or U atom higher. The list leaves out further states, from +28 up.", "The electrons with a U may settle in several states, and this is the lowest that a search found in this cell."]}}